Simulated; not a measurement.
{"material": "Si₀.₅Ge₀.₅/Si₀.₆₅₆₂₅Ge₀.₃₄₃₇₅ on Si₀.₅Ge₀.₅(001)", "family": "junctions of silicon, germanium and tin", "design": {"substrate": "Si0.5Ge0.5", "face": "001", "first": "Si0.5Ge0.5", "second": "Si0.65625Ge0.34375"}, "junction": "Si₀.₅Ge₀.₅/Si₀.₆₅₆₂₅Ge₀.₃₄₃₇₅ on Si₀.₅Ge₀.₅(001)", "substrate": "Si0.5Ge0.5", "face": "001", "method": "VASP. Each layer is strained to the substrate's lattice and relaxed in r²SCAN+rVV10. Its band edges are HSE06's, plus the shift that spin–orbit coupling gives the valence edge in r²SCAN. A superlattice of the two, relaxed in r²SCAN, lines them up. An alloy's conduction edge is the centre of its lowest unfolded valley. Its valence edge comes from the centre of its cell's three top levels, split again by the standard three-band formula, with its parents' calculated splitting under this strain and the cell's own strength of spin–orbit coupling.", "check_against_measurements": {"summary": "Against 19 measured junctions on (001), the barrier for holes missed by 0.10 eV on average, which passed narrowly. Most were measured by only one laboratory each, 17 have pure silicon as one side, and only three differ in tin, by up to 10%. The four barriers for electrons all join silicon to alloys with at most 35% germanium, so those in germanium-rich or tin alloys are unchecked, as are junctions of germanium with its tin alloys, the (110) face and the gaps.", "properties": {"barrier for holes": {"bar": "met", "least_change_taken_as_resolved": "0.2 eV"}, "barrier for electrons": {"bar": "missed, with only four measured junctions against the six needed, though those were 0.05 eV off on average", "least_change_taken_as_resolved": "0.2 eV"}}}, "limits": "The atoms are at rest and the interfaces abrupt. Each layer is taken as coherent and uniform, whether or not it could be grown so. This method's gaps are mostly too small, by up to about 0.3 eV in cubic III–V compounds, 0.5 in cubic II–VI ones and 0.9 in ZnO, so it can close a narrow gap that is really open. Against the centre of the top levels in cells of 256 atoms, in r²SCAN without spin–orbit coupling, an alloy's valence edge was mostly within 0.04 eV, but up to 0.12 too low in alloys of very unlike anions, whose highest, partly localised level lay up to 0.18 above it. The small cell also mixes the valleys, so the conduction edge can lie 0.3 eV above the cell's lowest level, and is then uncertain by about 0.1.", "definition": "A barrier is the step in energy that a carrier meets in passing from the first layer into the second, as the mean of the superlattice's two interfaces. For electrons it is the second layer's conduction edge less the first's, and for holes the first layer's valence edge less the second's.", "barriers_eV": {"HSE06": {"electrons": -0.145, "holes": 0.061}, "HSE06 with spin–orbit coupling": {"electrons": -0.145, "holes": 0.092}}, "alignment_as_calculated": "of type II, with electrons in the second layer and holes in the first, whose edges lie 0.82 eV apart, though its smaller barrier is near enough to zero for the method's error to change the type", "first_layer": {"material": "Si0.5Ge0.5", "cell": "one special quasirandom structure of 32 atoms", "unstrained_a_by_Vegards_law_A": 5.541, "mean_strain_in_plane_percent": 0.0, "strain_along_growth_axis_percent": -0.26, "mean_tensile_stress_in_plane_GPa": 0.2, "mean_bond_lengths_A": {"Ge–Ge": 2.439, "Si–Ge": 2.396, "Si–Si": 2.359}, "band_gap_eV": {"HSE06": 1.027, "HSE06 with spin–orbit coupling": 0.968}, "HSE06_valleys_above_conduction_edge_eV": {"Δ": [0.06, 0.06, 0.0], "X": [0.2, 0.2, 0.13], "L": [0.46, 0.46, 0.46, 0.46], "Γ": [1.49]}, "splitting_of_top_two_valence_bands_from_its_parents_under_this_strain_eV": 0.0, "small_cells_own_highest_level_above_the_valence_edge_eV": 0.003, "structure_before_relaxing": {"cell_A": [[7.836, 0.0, 0.0], [0.0, 7.836, 0.0], [0.0, 0.0, 11.082]], "symbols": ["Ge", "Si", "Ge", "Ge", "Ge", "Ge", "Si", "Ge", "Si", "Si", "Si", "Ge", "Si", "Ge", "Ge", "Ge", "Ge", "Si", "Si", "Si", "Ge", "Ge", "Ge", "Si", "Si", "Si", "Ge", "Si", "Si", "Ge", "Si", "Si"], "positions_A": [[0.0, 0.0, 0.693], [1.959, 0.0, 2.078], [1.959, 1.959, 3.463], [0.0, 1.959, 4.848], [0.0, 0.0, 6.234], [1.959, 0.0, 7.619], [1.959, 1.959, 9.004], [0.0, 1.959, 10.389], [0.0, 3.918, 0.693], [1.959, 3.918, 2.078], [1.959, 5.877, 3.463], [0.0, 5.877, 4.848], [0.0, 3.918, 6.234], [1.959, 3.918, 7.619], [1.959, 5.877, 9.004], [0.0, 5.877, 10.389], [3.918, 0.0, 0.693], [5.877, 0.0, 2.078], [5.877, 1.959, 3.463], [3.918, 1.959, 4.848], [3.918, 0.0, 6.234], [5.877, 0.0, 7.619], [5.877, 1.959, 9.004], [3.918, 1.959, 10.389], [3.918, 3.918, 0.693], [5.877, 3.918, 2.078], [5.877, 5.877, 3.463], [3.918, 5.877, 4.848], [3.918, 3.918, 6.234], [5.877, 3.918, 7.619], [5.877, 5.877, 9.004], [3.918, 5.877, 10.389]]}, "structure_after_relaxing": {"cell_A": [[7.836, 0.0, 0.0], [0.0, 7.836, 0.0], [0.0, 0.0, 11.053]], "symbols": ["Ge", "Si", "Ge", "Ge", "Ge", "Ge", "Si", "Ge", "Si", "Si", "Si", "Ge", "Si", "Ge", "Ge", "Ge", "Ge", "Si", "Si", "Si", "Ge", "Ge", "Ge", "Si", "Si", "Si", "Ge", "Si", "Si", "Ge", "Si", "Si"], "positions_A": [[0.0, -0.0, 0.748], [1.976, -0.028, 2.099], [1.989, 1.974, 3.428], [-0.031, 1.99, 4.814], [-0.0, 0.0, 6.221], [1.977, 0.031, 7.628], [1.989, 1.977, 9.006], [0.031, 1.989, 10.385], [0.0, 3.918, 0.743], [1.973, 3.946, 2.046], [1.99, 5.862, 3.428], [0.031, 5.846, 4.814], [-0.0, 3.918, 6.218], [1.974, 3.888, 7.569], [1.989, 5.86, 9.006], [-0.031, 5.847, 10.385], [3.918, 0.0, 0.689], [5.86, 0.028, 2.099], [5.847, 1.974, 3.428], [3.946, 1.989, 4.813], [3.918, -0.0, 6.162], [5.859, -0.031, 7.628], [5.848, 1.976, 9.006], [3.89, 1.989, 10.383], [3.918, 3.918, 0.689], [5.863, 3.89, 2.046], [5.847, 5.862, 3.428], [3.89, 5.847, 4.813], [3.918, 3.918, 6.164], [5.862, 3.948, 7.569], [5.847, 5.859, 9.006], [3.946, 5.847, 10.383]]}}, "second_layer": {"material": "Si0.65625Ge0.34375", "cell": "one special quasirandom structure of 32 atoms", "unstrained_a_by_Vegards_law_A": 5.507, "mean_strain_in_plane_percent": 0.62, "strain_along_growth_axis_percent": -0.67, "mean_tensile_stress_in_plane_GPa": 1.3, "mean_bond_lengths_A": {"Ge–Ge": 2.441, "Si–Ge": 2.399, "Si–Si": 2.365}, "band_gap_eV": {"HSE06": 0.943, "HSE06 with spin–orbit coupling": 0.916}, "HSE06_valleys_above_conduction_edge_eV": {"Δ": [0.14, 0.14, 0.0], "X": [0.24, 0.24, 0.13], "L": [0.68, 0.66, 0.66, 0.68], "Γ": [1.91]}, "splitting_of_top_two_valence_bands_from_its_parents_under_this_strain_eV": 0.061, "small_cells_own_highest_level_above_the_valence_edge_eV": 0.003, "structure_before_relaxing": {"cell_A": [[7.836, 0.0, 0.0], [0.0, 7.836, 0.0], [0.0, 0.0, 10.95]], "symbols": ["Si", "Si", "Si", "Ge", "Si", "Si", "Si", "Si", "Ge", "Ge", "Ge", "Si", "Ge", "Si", "Si", "Si", "Si", "Ge", "Ge", "Si", "Si", "Si", "Si", "Ge", "Ge", "Si", "Ge", "Si", "Si", "Si", "Ge", "Si"], "positions_A": [[0.0, 0.0, 0.684], [1.959, 0.0, 2.053], [1.959, 1.959, 3.422], [0.0, 1.959, 4.791], [0.0, 0.0, 6.16], [1.959, 0.0, 7.528], [1.959, 1.959, 8.897], [0.0, 1.959, 10.266], [0.0, 3.918, 0.684], [1.959, 3.918, 2.053], [1.959, 5.877, 3.422], [0.0, 5.877, 4.791], [0.0, 3.918, 6.16], [1.959, 3.918, 7.528], [1.959, 5.877, 8.897], [0.0, 5.877, 10.266], [3.918, 0.0, 0.684], [5.877, 0.0, 2.053], [5.877, 1.959, 3.422], [3.918, 1.959, 4.791], [3.918, 0.0, 6.16], [5.877, 0.0, 7.528], [5.877, 1.959, 8.897], [3.918, 1.959, 10.266], [3.918, 3.918, 0.684], [5.877, 3.918, 2.053], [5.877, 5.877, 3.422], [3.918, 5.877, 4.791], [3.918, 3.918, 6.16], [5.877, 3.918, 7.528], [5.877, 5.877, 8.897], [3.918, 5.877, 10.266]]}, "structure_after_relaxing": {"cell_A": [[7.836, 0.0, 0.0], [0.0, 7.836, 0.0], [0.0, 0.0, 10.941]], "symbols": ["Si", "Si", "Si", "Ge", "Si", "Si", "Si", "Si", "Ge", "Ge", "Ge", "Si", "Ge", "Si", "Si", "Si", "Si", "Ge", "Ge", "Si", "Si", "Si", "Si", "Ge", "Ge", "Si", "Ge", "Si", "Si", "Si", "Ge", "Si"], "positions_A": [[0.033, 0.007, 0.651], [1.964, 0.021, 2.031], [1.988, 1.923, 3.423], [0.03, 1.929, 4.795], [0.003, -0.021, 6.184], [1.959, -0.007, 7.522], [1.938, 1.952, 8.858], [0.001, 1.934, 10.214], [-0.019, 3.911, 0.653], [1.959, 3.897, 2.081], [1.96, 5.916, 3.453], [0.0, 5.906, 4.822], [0.011, 3.941, 6.186], [1.983, 3.925, 7.554], [1.965, 5.885, 8.886], [0.028, 5.902, 10.242], [3.886, -0.02, 0.668], [5.874, -0.009, 2.001], [5.847, 1.973, 3.422], [3.889, 1.954, 4.816], [3.914, 0.006, 6.169], [5.877, 0.021, 7.495], [5.898, 1.944, 8.857], [3.918, 1.929, 10.219], [3.936, 3.941, 0.669], [5.877, 3.926, 2.052], [5.877, 5.863, 3.452], [3.918, 5.881, 4.844], [3.906, 3.911, 6.171], [5.853, 3.897, 7.527], [5.87, 5.893, 8.885], [3.889, 5.907, 10.247]]}}, "superlattice_before_relaxing": {"cell_A": [[7.836, 0.0, 0.0], [0.0, 7.836, 0.0], [0.0, 0.0, 32.99]], "symbols": ["Ge", "Si", "Ge", "Ge", "Ge", "Ge", "Si", "Ge", "Si", "Si", "Si", "Ge", "Si", "Ge", "Ge", "Ge", "Ge", "Si", "Si", "Si", "Ge", "Ge", "Ge", "Si", "Si", "Si", "Ge", "Si", "Si", "Ge", "Si", "Si", "Ge", "Si", "Ge", "Ge", "Si", "Si", "Si", "Ge", "Ge", "Si", "Si", "Si", "Si", "Si", "Ge", "Si", "Si", "Si", "Si", "Ge", "Si", "Si", "Si", "Si", "Ge", "Ge", "Ge", "Si", "Ge", "Si", "Si", "Si", "Si", "Ge", "Ge", "Si", "Si", "Si", "Si", "Ge", "Ge", "Si", "Ge", "Si", "Si", "Si", "Ge", "Si", "Si", "Si", "Si", "Ge", "Ge", "Ge", "Ge", "Si", "Si", "Ge", "Ge", "Si", "Ge", "Si", "Ge", "Si"], "positions_A": [[0.0, 7.836, 0.748], [1.976, 7.808, 2.099], [1.989, 1.974, 3.428], [7.806, 1.99, 4.814], [7.836, 0.0, 6.221], [1.977, 0.031, 7.628], [1.989, 1.977, 9.006], [0.031, 1.989, 10.385], [0.0, 3.918, 0.743], [1.973, 3.946, 2.046], [1.99, 5.862, 3.428], [0.031, 5.846, 4.814], [0.0, 3.918, 6.218], [1.974, 3.888, 7.569], [1.989, 5.86, 9.006], [7.805, 5.847, 10.385], [3.918, 0.0, 0.689], [5.86, 0.028, 2.099], [5.847, 1.974, 3.428], [3.946, 1.989, 4.813], [3.918, 0.0, 6.162], [5.859, 7.806, 7.628], [5.848, 1.976, 9.006], [3.89, 1.989, 10.383], [3.918, 3.918, 0.689], [5.863, 3.89, 2.046], [5.847, 5.862, 3.428], [3.89, 5.847, 4.813], [3.918, 3.918, 6.164], [5.862, 3.948, 7.569], [5.847, 5.859, 9.006], [3.946, 5.847, 10.383], [0.0, 7.836, 11.801], [1.976, 7.808, 13.152], [1.989, 1.974, 14.48], [7.806, 1.99, 15.867], [0.0, 3.918, 11.795], [1.973, 3.946, 13.099], [1.99, 5.862, 14.481], [0.031, 5.846, 15.867], [3.918, 0.0, 11.742], [5.86, 0.028, 13.152], [5.847, 1.974, 14.481], [3.946, 1.989, 15.866], [3.918, 3.918, 11.742], [5.863, 3.89, 13.099], [5.847, 5.862, 14.48], [3.89, 5.847, 15.866], [0.033, 0.007, 17.23], [1.964, 0.021, 18.61], [1.988, 1.923, 20.002], [0.03, 1.929, 21.374], [0.003, 7.815, 22.763], [1.959, 7.829, 24.101], [1.938, 1.952, 25.437], [0.001, 1.934, 26.793], [7.818, 3.911, 17.232], [1.959, 3.897, 18.66], [1.96, 5.916, 20.032], [0.0, 5.906, 21.402], [0.011, 3.941, 22.765], [1.983, 3.925, 24.133], [1.965, 5.885, 25.465], [0.028, 5.902, 26.821], [3.886, 7.816, 17.247], [5.874, 7.827, 18.58], [5.847, 1.973, 20.001], [3.889, 1.954, 21.395], [3.914, 0.006, 22.748], [5.877, 0.021, 24.074], [5.898, 1.944, 25.436], [3.918, 1.929, 26.798], [3.936, 3.941, 17.248], [5.877, 3.926, 18.631], [5.877, 5.863, 20.031], [3.918, 5.881, 21.423], [3.906, 3.911, 22.75], [5.853, 3.897, 24.106], [5.87, 5.893, 25.464], [3.889, 5.907, 26.826], [0.033, 0.007, 28.171], [1.964, 0.021, 29.55], [1.988, 1.923, 30.943], [0.03, 1.929, 32.314], [7.818, 3.911, 28.172], [1.959, 3.897, 29.6], [1.96, 5.916, 30.972], [0.0, 5.906, 32.342], [3.886, 7.816, 28.187], [5.874, 7.827, 29.52], [5.847, 1.973, 30.941], [3.889, 1.954, 32.336], [3.936, 3.941, 28.188], [5.877, 3.926, 29.572], [5.877, 5.863, 30.971], [3.918, 5.881, 32.363]]}, "superlattice_after_relaxing": {"cell_A": [[7.836, 0.0, 0.0], [0.0, 7.836, 0.0], [0.0, 0.0, 32.99]], "symbols": ["Ge", "Si", "Ge", "Ge", "Ge", "Ge", "Si", "Ge", "Si", "Si", "Si", "Ge", "Si", "Ge", "Ge", "Ge", "Ge", "Si", "Si", "Si", "Ge", "Ge", "Ge", "Si", "Si", "Si", "Ge", "Si", "Si", "Ge", "Si", "Si", "Ge", "Si", "Ge", "Ge", "Si", "Si", "Si", "Ge", "Ge", "Si", "Si", "Si", "Si", "Si", "Ge", "Si", "Si", "Si", "Si", "Ge", "Si", "Si", "Si", "Si", "Ge", "Ge", "Ge", "Si", "Ge", "Si", "Si", "Si", "Si", "Ge", "Ge", "Si", "Si", "Si", "Si", "Ge", "Ge", "Si", "Ge", "Si", "Si", "Si", "Ge", "Si", "Si", "Si", "Si", "Ge", "Ge", "Ge", "Ge", "Si", "Si", "Ge", "Ge", "Si", "Ge", "Si", "Ge", "Si"], "positions_A": [[-0.004, 7.813, 0.755], [1.973, 7.81, 2.105], [1.985, 1.975, 3.429], [7.802, 1.992, 4.814], [7.835, -0.0, 6.22], [1.977, 0.032, 7.63], [1.99, 1.981, 9.008], [0.032, 1.996, 10.387], [0.009, 3.936, 0.724], [1.972, 3.944, 2.046], [1.991, 5.861, 3.427], [0.031, 5.845, 4.812], [-0.0, 3.919, 6.216], [1.974, 3.887, 7.566], [1.989, 5.857, 9.007], [7.804, 5.842, 10.386], [3.92, 0.002, 0.705], [5.862, 0.024, 2.108], [5.85, 1.98, 3.418], [3.948, 1.991, 4.805], [3.919, 0.001, 6.159], [5.859, 7.806, 7.631], [5.848, 1.979, 9.008], [3.891, 1.995, 10.385], [3.907, 3.914, 0.678], [5.863, 3.894, 2.027], [5.845, 5.856, 3.427], [3.89, 5.845, 4.812], [3.918, 3.917, 6.161], [5.862, 3.949, 7.567], [5.846, 5.857, 9.007], [3.946, 5.842, 10.384], [0.002, 7.837, 11.79], [1.977, 7.808, 13.137], [1.991, 1.965, 14.472], [7.812, 1.936, 15.861], [-0.003, 3.919, 11.808], [1.973, 3.949, 13.109], [1.989, 5.873, 14.48], [0.031, 5.902, 15.869], [3.917, -0.0, 11.729], [5.86, 0.03, 13.13], [5.846, 1.953, 14.484], [3.94, 1.942, 15.864], [3.921, 3.919, 11.755], [5.863, 3.891, 13.123], [5.849, 5.886, 14.48], [3.891, 5.898, 15.861], [0.03, 0.005, 17.268], [1.98, 0.026, 18.606], [1.997, 1.921, 20.009], [0.03, 1.927, 21.372], [0.003, 7.813, 22.762], [1.957, 7.829, 24.102], [1.937, 1.95, 25.436], [0.001, 1.931, 26.788], [7.814, 3.915, 17.28], [1.975, 3.893, 18.664], [1.973, 5.918, 20.03], [0.002, 5.907, 21.394], [0.012, 3.942, 22.763], [1.982, 3.924, 24.136], [1.965, 5.886, 25.465], [0.028, 5.903, 26.818], [3.889, 7.836, 17.206], [5.859, 7.827, 18.583], [5.839, 1.972, 20.008], [3.889, 1.952, 21.409], [3.914, 0.006, 22.758], [5.878, 0.02, 24.074], [5.899, 1.942, 25.434], [3.917, 1.925, 26.798], [3.942, 3.923, 17.226], [5.863, 3.929, 18.645], [5.863, 5.866, 20.04], [3.915, 5.882, 21.438], [3.906, 3.911, 22.759], [5.854, 3.898, 24.109], [5.87, 5.895, 25.464], [3.889, 5.91, 26.827], [0.033, 0.007, 28.167], [1.954, 0.019, 29.558], [1.98, 1.929, 30.942], [0.03, 1.974, 32.331], [7.819, 3.91, 28.159], [1.955, 3.895, 29.589], [1.949, 5.905, 30.975], [-0.005, 5.859, 32.362], [3.886, 7.815, 28.199], [5.883, 7.828, 29.527], [5.855, 1.982, 30.94], [3.889, 1.974, 32.314], [3.936, 3.941, 28.182], [5.882, 3.923, 29.557], [5.887, 5.851, 30.964], [3.922, 5.859, 32.334]]}, "run_times": ["r²SCAN+rVV10 relaxation of a strained layer in VASP, 2 runs (32 atoms): 811 to 937 s each on 16 vCPUs (AMD EPYC, Intel Xeon).", "r²SCAN and HSE06 levels of a strained layer in VASP, 2 runs (32 atoms): 863 to 923 s each on 16 vCPUs (AMD EPYC, Intel Xeon).", "r²SCAN levels of a strained layer, without and with spin–orbit coupling, in VASP, 2 runs (32 atoms): 586 to 814 s each on 16 vCPUs (AMD EPYC).", "r²SCAN relaxation of the superlattice in VASP (96 atoms): 1,081 s on 60 vCPUs (AMD EPYC)."]}